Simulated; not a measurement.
{"series": "A molecule parts over two of the surface's atoms (the etchant: Br₂; the proton's relay: none; the surface: bare InP(110); the atoms to which its halves are drawn: In and P; the earlier steps' gas: Br₂)", "what_changes": "the number of earlier steps on that atom", "about": "These values are gathered from the members' own records, and the series may have further members that aren't given here. A pair of members is compared in the methods that have both. The methods disagree on it if two put it in opposite orders, each by more than any stated margin, and it's otherwise too close to tell if one is within that margin. Signs are counted likewise. A percentage is null where the mean size is within the margin. Agreement between methods doesn't show that they're right.", "quantities": [{"quantity": "the adsorption energy, in eV", "methods_and_checks": ["Plane-wave PAW DFT on slabs in the DFT code, with no zero-point terms. A learned potential proposed the structures, r²SCAN+rVV10 converged them, and any other method is a single point on those. This sort of step hasn't been checked against measurements. Where 17 saddles from the same search were set against experiments, mostly for small molecules on silicon and metals, r²SCAN+rVV10's energy from the gas was off by 0.38 eV on average (70% of their mean size), and too low in 16. RPBE has no dispersion term, so can put a state that dispersion binds, as it does a large adsorbed molecule, far too high. The methods' agreement is therefore also counted without it."], "members": [{"member": "1", "note": "Its own record lists a doubt. Its path starts with one bond already parted, for which no saddle was located. On its path the gas has already split at other atoms by the path's start, at -2.44 eV in r²SCAN+rVV10, and the way on to the named cation is uphill. In its path's product the new halogen also bridges to a second cation, In50. The gas is whole there, but already has a chemical bond to the surface.", "HSE06-D3(BJ)": -1.02, "rev-vdW-DF2": -0.98, "RPBE": -0.21, "ωB97M-V": -0.66}, {"member": "2", "note": "Its own record lists a doubt. It counts from a form of the surface 0.16 eV below the prepared one. On its path the gas has already split at other atoms by intermediate 1, at -3.11 eV in r²SCAN+rVV10, and the way on to the named cation is uphill. In its path's product the new halogen also bridges to a second cation, In51.", "r²SCAN+rVV10": -0.8, "HSE06-D3(BJ)": -0.77, "rev-vdW-DF2": -0.77, "RPBE": -0.15}]}, {"quantity": "the reaction energy, in eV", "methods_and_checks": ["Plane-wave PAW DFT on slabs in the DFT code, with no zero-point terms. A learned potential proposed the structures, r²SCAN+rVV10 converged them, and any other method is a single point on those. This sort of step hasn't been checked against measurements. Where 17 saddles from the same search were set against experiments, mostly for small molecules on silicon and metals, r²SCAN+rVV10's energy from the gas was off by 0.38 eV on average (70% of their mean size), and too low in 16. RPBE has no dispersion term, so can put a state that dispersion binds, as it does a large adsorbed molecule, far too high. The methods' agreement is therefore also counted without it."], "members": [{"member": "1", "note": "Its own record lists a doubt. On its path the gas has already split at other atoms by the path's start, at -2.44 eV in r²SCAN+rVV10, and the way on to the named cation is uphill. In its path's product the new halogen also bridges to a second cation, In50. Its path ends as *InBr–Br + Br (on 1 P), where Br63 is shared with In50.", "r²SCAN+rVV10": -1.92, "HSE06-D3(BJ)": -1.86, "rev-vdW-DF2": -1.74, "RPBE": -1.0, "ωB97M-V": -1.85}, {"member": "2", "note": "Its own record lists a doubt. It counts from a form of the surface 0.16 eV below the prepared one. On its path the gas has already split at other atoms by intermediate 1, at -3.11 eV in r²SCAN+rVV10, and the way on to the named cation is uphill. In its path's product the new halogen also bridges to a second cation, In51. Its path ends as *InBr₂–Br + Br (on 1 P), where Br65 is shared with In51.", "r²SCAN+rVV10": -2.37, "HSE06-D3(BJ)": -2.41, "rev-vdW-DF2": -2.18, "RPBE": -1.65}], "agreement": {"margin": 0.03, "all methods but RPBE": {"on_each_member's_sign": {"agree": 2, "disagree": 0}, "on_each_pair's_order": {"agree": 1, "disagree": 0}}, "all methods": {"on_each_member's_sign": {"agree": 2, "disagree": 0}, "on_each_pair's_order": {"agree": 1, "disagree": 0}}, "HSE06-D3(BJ) against r²SCAN+rVV10": {"on_each_member's_sign": {"agree": 2, "disagree": 0}, "on_each_pair's_order": {"agree": 1, "disagree": 0}, "mean_difference": 0.01, "mean_absolute_difference_as_percent_of_the_mean_size": 2.3, "mean_absolute_difference_in_changes_between_members_as_percent_of_their_mean_size": 22.2}, "rev-vdW-DF2 against r²SCAN+rVV10": {"on_each_member's_sign": {"agree": 2, "disagree": 0}, "on_each_pair's_order": {"agree": 1, "disagree": 0}, "mean_difference": 0.185, "mean_absolute_difference_as_percent_of_the_mean_size": 8.6, "mean_absolute_difference_in_changes_between_members_as_percent_of_their_mean_size": 2.2}, "RPBE against r²SCAN+rVV10": {"on_each_member's_sign": {"agree": 2, "disagree": 0}, "on_each_pair's_order": {"agree": 1, "disagree": 0}, "mean_difference": 0.82, "mean_absolute_difference_as_percent_of_the_mean_size": 38.2, "mean_absolute_difference_in_changes_between_members_as_percent_of_their_mean_size": 44.4}}}]}